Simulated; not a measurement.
{"series": "Mo in the voids of amorphous alloys that are about half Co", "what_changes": "the other metal", "about": "These values are gathered from the members' own records, and the series may have further members that aren't given here. A pair of members is compared in the methods that have both. The methods disagree on it if two put it in opposite orders, each by more than any stated margin, and it's otherwise too close to tell if one is within that margin. Signs are counted likewise. A percentage is null where the mean size is within the margin. Agreement between methods doesn't show that they're right.", "quantities": [{"quantity": "the mean solution energy of an extra atom that was put into a void, against its element, in eV", "methods_and_checks": ["Plane-wave PAW DFT, on paths that a learned potential proposed, in cells of 100 to 120 atoms that learned potentials quenched. The other methods are single points on them, and PBEsol's and RPBE's are scaled to their own volumes. This missed its check. In 16 scored cases in glasses of metals alone, the main method's mean barrier was on average 48% from the measured activation energy of diffusion (Hahn et al., 1987; Dörner and Mehrer, 1991; Sharma et al., 1994; Faupel et al., 2003; Rigoni et al., 2024), and too low in all, where our mark was 20%. So these single hops' barriers and rates shouldn't be taken for those of long-range diffusion. Changes between guests in one glass were off by a mean of 0.18 eV, or 65% of their measured size, and 8 of the 8 over 0.3 eV had the right sign. Ag's mean barrier in CuZr was 32% over a doubtful measurement that we had set aside beforehand. No solution energy was checked. Sites differ, so in nitrides and carbides a case's mean solution energy has a standard error of about 0.24 eV (34% of its typical size), and its mean barrier one of 0.23 eV (18%). In other hosts those are 0.16 eV (26%) and 0.18 eV (16%)."]}, {"quantity": "the mean barrier of the lowest single hop that was found from where it came to rest, in eV", "methods_and_checks": ["Plane-wave PAW DFT, on paths that a learned potential proposed, in cells of 100 to 120 atoms that learned potentials quenched. The other methods are single points on them, and PBEsol's and RPBE's are scaled to their own volumes. This missed its check. In 16 scored cases in glasses of metals alone, the main method's mean barrier was on average 48% from the measured activation energy of diffusion (Hahn et al., 1987; Dörner and Mehrer, 1991; Sharma et al., 1994; Faupel et al., 2003; Rigoni et al., 2024), and too low in all, where our mark was 20%. So these single hops' barriers and rates shouldn't be taken for those of long-range diffusion. Changes between guests in one glass were off by a mean of 0.18 eV, or 65% of their measured size, and 8 of the 8 over 0.3 eV had the right sign. Ag's mean barrier in CuZr was 32% over a doubtful measurement that we had set aside beforehand. No solution energy was checked. Sites differ, so in nitrides and carbides a case's mean solution energy has a standard error of about 0.24 eV (34% of its typical size), and its mean barrier one of 0.23 eV (18%). In other hosts those are 0.16 eV (26%) and 0.18 eV (16%)."]}, {"quantity": "the mean energy at that hop's top, against the guest's element, in eV", "methods_and_checks": ["Plane-wave PAW DFT, on paths that a learned potential proposed, in cells of 100 to 120 atoms that learned potentials quenched. The other methods are single points on them, and PBEsol's and RPBE's are scaled to their own volumes. This missed its check. In 16 scored cases in glasses of metals alone, the main method's mean barrier was on average 48% from the measured activation energy of diffusion (Hahn et al., 1987; Dörner and Mehrer, 1991; Sharma et al., 1994; Faupel et al., 2003; Rigoni et al., 2024), and too low in all, where our mark was 20%. So these single hops' barriers and rates shouldn't be taken for those of long-range diffusion. Changes between guests in one glass were off by a mean of 0.18 eV, or 65% of their measured size, and 8 of the 8 over 0.3 eV had the right sign. Ag's mean barrier in CuZr was 32% over a doubtful measurement that we had set aside beforehand. No solution energy was checked. Sites differ, so in nitrides and carbides a case's mean solution energy has a standard error of about 0.24 eV (34% of its typical size), and its mean barrier one of 0.23 eV (18%). In other hosts those are 0.16 eV (26%) and 0.18 eV (16%)."]}]}